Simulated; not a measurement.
{"formula": "BaLa2Cr2O7", "space_group": "I4/mmm", "property": "magnetocrystalline anisotropy and orbital moments", "method": {"name": "r²SCAN with spin–orbit coupling, in the projected form, by second variation", "program": "dft", "known_error": "On insulators with first-row d³ or high-spin d⁵ ions in our tests, it missed the measured anisotropy by up to 0.35 meV per magnetic atom. On eight of those in the DFT code, second variation missed by up to 0.13 meV, which was half of that crystal's measured value, and gave the wrong sign for one with a tiny anisotropy. r²SCAN has no unique form for spins that can tilt. On 60 random magnets with small cells, in the DFT code but with older PAW data and coarser k-meshes, the spin–orbit part in its multicollinear form, which we trust less, differed from the projected form's by a median of 21%, and had the other sign for 6. In the projected form, second variation came within 10% of self-consistent runs for 56 of the 58 of those that had both."}, "notes": ["Spin–orbit coupling is added to the collinear state by second variation. In r²SCAN the spin moments within atomic spheres are Cr ±2.31 μB. This calculation leaves out the U, so its moments and gap differ from the ground state's. Without spin–orbit coupling, and on a rough k-mesh, the gap is about 2.1 eV.", "The anisotropy is for 0 K, and includes the dipolar energy. We haven't tested the orbital moments against measurements.", "The remaining notes are on the crystal's structure and ground state.", "In our tests on oxides, the gap in r²SCAN with a U missed measured ones by 0.5 eV on average, and was about as often too wide as too narrow.", "r²SCAN+U can choose the wrong magnetic order, or give one to a crystal that really has none."], "caution": "Some of these results are doubtful; see the notes after them.", "values": {"anisotropy_constant_MJ_per_m3": -0.038, "anisotropy_energy_meV_per_magnetic_atom": -0.019, "easy_plane_at_right_angles_to": "c", "direction_is_clear_of_the_known_error": false, "orbital_moments_μB": {"spins along c": {"Cr": -0.021}, "spins along [110]": {"Cr": -0.023}}}, "structure": {"cell": {"a": 3.937, "c": 20.3}, "sites": [["Ba", "2a", 0, 0, 0], ["La", "4e", 0, 0, 0.1809], ["Cr", "4e", 0, 0, 0.402], ["O", "2b", 0, 0, 0.5], ["O", "4e", 0, 0, 0.298], ["O", "8g", 0, 0.5, 0.1053]], "relaxed_in": "r²SCAN+U (U = 1 eV on Cr)", "starting_structure": "a guess, made by putting other elements into another crystal's structure, and relaxing or resizing it with learned potentials"}, "ground_state": {"method": "r²SCAN+U", "program": "dft", "energy_above_hull_meV_per_atom": 0, "magnetic_order": "antiferromagnetic"}, "notes_on_the_results": {"notes": ["In the calculated order, spins are opposed in all of the Cr–Cr pairs at 3.94 Å and in all at 3.98 Å. The real crystal's pattern can be another.", "The spins come out lying in the plane at right angles to c. Along c they cost 0.0188 meV per magnetic atom more, so K = −0.0382 MJ/m³. K is less than semilocal functionals usually miss by in an insulator, so which direction is easier isn't settled. The order has less symmetry than the crystal, and this is for the domain whose spins are reversed by the shortest step along [1 −1 1] and kept by that along [111].", "In meV per magnetic atom, the energy along [110] less that along c is made of −0.0245 from spin–orbit coupling in second variation and +0.0057 from the dipolar fields between the atoms (without a sample's shape). Half the change in each element's spin–orbit energy is Ba +0.0029, La −0.0128, Cr −0.0158, O +0.0011. That splits what two elements cause together equally between them, and would add up to the first part if second order were exact.", "Orbital moments are means over a site's atoms, projected on orthogonalised (Löwdin) atomic orbitals, in second variation, and positive where parallel to the atom's spin.", "The dipolar part is summed over the spin density of the run without spin–orbit coupling. It leaves out each atom's field on itself, taking an atom to be all the points that lie nearest to it. With touching spheres as the atoms, it would be +0.0077 meV per magnetic atom, in place of +0.0057.", "In its projected form, r²SCAN sees the spin density only along the direction that is being tested, so a tilt of the spins away from that direction has no exchange field.", "The finest k-mesh has 288 points, with a smearing of 0.05 eV. The directions are compared by their free energies at that smearing. The PAW data and the cutoff, of 594 eV, are the defaults of the DFT code."]}, "run_times": {"this_property": ["r²SCAN single point (24 atoms, 36 k-points, spin-polarised): 32 s on 4 vCPUs (Intel Xeon).", "NumPy and SciPy, dipolar sum over the spin density: 22 s on 4 vCPUs (Intel Xeon).", "r²SCAN single point with force-theorem magnetic anisotropy, continued from the converged state, 2 runs (24 atoms, 36 k-points, spin-polarised): 89 s and 4.4 min (288-point k-mesh for the non-self-consistent bands) on 4 vCPUs (Intel Xeon).", "Together these used 27 vCPU-minutes."]}}